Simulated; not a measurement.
{"formula": "YTi2Co9", "space_group": "R-3m", "property": "magnetic ground state among collinear orders", "method": {"name": "r²SCAN", "program": "dft", "known_error": "On metals of V to Ni other than oxides and halides in our tests, it told rightly whether a magnet has a net moment or is an antiferromagnet in 82 of 96, made strong magnets' net moments 14% too large on average, and gave moments to 13 of 22 that have no magnetic order. Its competing phases and elements may have used any of our builds. Put on one zero, their energies agreed within 0.13 meV per atom in nine of ten, but about one magnetic run in fifty ended in another state."}, "notes": ["The moments are spins alone, and a site's is that within a sphere whose radius is about 0.4 of its atom's shortest bond.", "A label such as Co1 counts that element's sites, in the structure's order.", "Moments that are too large can reverse the polarisation's sign, as they do in iron.", "r²SCAN puts the magnetic metals Cr, Fe and Co too low in energy beside many of their compounds, so one that has been made can seem unstable, most of all where that element is among its competing phases.", "In our tests r²SCAN made most magnetic metals' net moments too large, a few by over half. A weak moment can be several times too large, and even a large one may not be real."], "caution": "Some of these results are doubtful; see the notes after them.", "structure": {"cell": {"a": 4.821, "c": 23.21}, "sites": [["Y", "3a", 0, 0, 0], ["Ti", "6c", 0, 0, 0.1433], ["Co", "3b", 0, 0, 0.5], ["Co", "6c", 0, 0, 0.3356], ["Co", "18h", 0.163, 0.837, 0.247]], "relaxed_in": "r²SCAN", "starting_structure": "a calculated one from the Alexandria database"}, "values": {"magnetic_order": "ferrimagnetic", "kind_of_order_is_decided_in_this_method": true, "net_moment_μB_per_formula_unit": 11.3, "magnetisation_T": 0.85, "site_moments_μB": {"Y": -0.22, "Ti": -0.9, "Co1": 1.74, "Co2": 1.78, "Co3": 1.67}, "spin_polarisation_at_fermi_level_percent": -51, "list_of_orders": [{"order": "the ground state's order (spins opposed in none of the Co1–Co3 pairs at 2.34 Å, none of the Co2–Co3 pairs at 2.42 Å, none at 2.47 Å and all of the Co3–Ti pairs at 2.75 Å)", "energy_meV_per_magnetic_atom": -2.2}, {"order": "spins opposed in none of the Co1–Co3 pairs at 2.34 Å, none of the Co2–Co3 pairs at 2.42 Å, all at 2.47 Å and all of the Co3–Ti pairs at 2.75 Å", "energy_meV_per_magnetic_atom": 72}, {"order": "spins opposed in none of the Co1–Co3 pairs at 2.34 Å, all of the Co2–Co3 pairs at 2.42 Å, none at 2.47 Å and all of the Co3–Ti pairs at 2.75 Å", "energy_meV_per_magnetic_atom": 80}, {"order": "spins opposed in all of the Co1–Co3 pairs at 2.34 Å, all of the Co2–Co3 pairs at 2.42 Å, all at 2.47 Å and all of the Co3–Ti pairs at 2.75 Å (0.6 μB on Ti and 0.6 to 1.5 μB on Co)", "energy_meV_per_magnetic_atom": 165}]}, "ground_state": {"method": "r²SCAN", "program": "dft", "energy_above_hull_meV_per_atom": 49}, "notes_on_the_results": {"notes": ["By their coarse meshes of k-points, the list's energies can be several meV off.", "The polarisation is averaged over about 0.1 eV, and is negative since it favours the minority spin.", "Spins are parallel out to 2.47 Å, and opposed in all of the Co3–Ti pairs at 2.75 Å and in all at 2.76 Å.", "This is the lowest state found from 77 collinear starts. The list's distances and energies, per Ti or Co atom, are from rougher runs with fewer k-points, on the structure relaxed from parallel spins. The differences below zero are too small for those runs to tell, and the lowest had no final run. Some spins of a parallel start turned over by themselves, so there is no relaxed parallel state to compare with. The list leaves out further states, from +81 up."]}}